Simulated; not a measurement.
{"formula": "Cs2NaBP2", "space_group": "C2/m", "property": "effective masses", "method": {"name": "r²SCAN+rVV10 without spin–orbit coupling or phonons, as the bare bands' conductivity masses, averaged over each edge's carriers at 300 K", "program": "The DFT code and BoltzTraP2 26.3.1", "known_error": "We have no test on bands as narrow as its holes', whose masses depend strongly on the functional, and whose real carriers often hop as small polarons, while in our tests the electrons' masses of 12 semiconductors were 8% off HSE06's."}, "notes": ["A carrier's mass is the harmonic mean over directions.", "The distance to the next band is the least at one k-point, among the states within 0.1 eV of the edge.", "Coordinates of k are in the reciprocal axes of the conventional cell.", "The remaining notes are on the crystal's structure and ground state.", "The gap in r²SCAN+rVV10 is typically 20 to 30% too narrow, by our tests."], "caution": "Some of these results are doubtful; see the notes after them.", "values": {"electron_mass_mₑ": 0.57, "electron_masses_by_direction_mₑ": {"at 6° from [10−1]": 0.37, "at 6° from [101]": 0.66, "along b": 0.96}, "electron_density_of_states_mass_mₑ": 0.97, "effective_density_of_conduction_states_at_300_K_per_cm3": 2.4e+19, "conduction_bottom_at": "zone-boundary point k = (0.5, 0.5, −0.5)", "distance_to_the_next_conduction_band_eV": 0.57, "hole_mass_mₑ": 3.1, "hole_masses_by_direction_mₑ": {"along b": 2.3, "at 8° from c": 2.5, "at 8° from the normal to the bc plane": 8.3}, "hole_density_of_states_mass_mₑ": 3.6, "effective_density_of_valence_states_at_300_K_per_cm3": 1.7e+20, "valence_top_at": "near k = (0.83, 0, −0.05)", "distance_to_the_next_valence_band_eV": 0.05}, "structure": {"cell": {"a": 12.627, "b": 5.332, "c": 12.615, "beta": 118.12}, "sites": [["Cs", "4i", 0.0909, 0, 0.4021], ["Cs", "4i", 0.332, 0, 0.8198], ["Na", "4i", 0.3388, 0, 0.1234], ["B", "2a", 0, 0, 0], ["B", "2d", 0, 0.5, 0.5], ["P", "4i", 0.0899, 0, 0.9263], ["P", "4i", 0.3637, 0, 0.3638]], "relaxed_in": "r²SCAN+rVV10", "starting_structure": "a calculated one from the Alexandria database"}, "ground_state": {"method": "r²SCAN+rVV10", "program": "dft", "energy_above_hull_meV_per_atom": 0, "magnetic_order": "none"}, "notes_on_the_results": {"notes": ["HSE06 puts the valence top at zone-boundary point k = (1, 0, 0), so the holes' masses may differ from these."]}, "run_times": {"this_property": ["r²SCAN+rVV10 single point with band energies, 5 runs (12 atoms, 30 k-points): from 12 s (bands at 57 k-points) to 15 s (bands at 302 k-points) on 16 vCPUs, summing to 66 s.", "r²SCAN+rVV10 single point with band energies (12 atoms, 30 k-points, bands at 1 k-point): 6 s on 4 vCPUs (AMD EPYC).", "BoltzTraP2, band interpolation and Boltzmann transport (12 atoms, 6 bands, 584 irreducible k-points): 7 s on 4 vCPUs (AMD EPYC).", "Together these used 18 vCPU-minutes."]}}